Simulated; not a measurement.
{"formula": "BaV2F6", "space_group": "P-31m", "property": "magnetocrystalline anisotropy and orbital moments", "method": {"name": "r²SCAN with spin–orbit coupling, in the projected form, by second variation", "program": "dft", "known_error": "On insulators with first-row d³ or high-spin d⁵ ions in our tests, it missed the measured anisotropy by up to 0.35 meV per magnetic atom. On eight of those in the DFT code, second variation missed by up to 0.13 meV, which was half of that crystal's measured value, and gave the wrong sign for one with a tiny anisotropy. r²SCAN has no unique form for spins that can tilt. On 60 random magnets with small cells, in the DFT code but with older PAW data and coarser k-meshes, the spin–orbit part in its multicollinear form, which we trust less, differed from the projected form's by a median of 21%, and had the other sign for 6. In the projected form, second variation came within 10% of self-consistent runs for 56 of the 58 of those that had both."}, "notes": ["Spin–orbit coupling is added to the collinear state by second variation. In r²SCAN the spin moments within atomic spheres are V ±2.27 μB. This calculation leaves out the U, so its moments and gap differ from the ground state's. Without spin–orbit coupling, and on a rough k-mesh, the gap is about 2.0 eV.", "The anisotropy is for 0 K, and includes the dipolar energy. We haven't tested the orbital moments against measurements.", "The remaining notes are on the crystal's structure and ground state.", "In our tests on five chlorides and bromides, the gap in r²SCAN with a U was up to 1.5 eV too narrow. We have tested no fluoride, whose gap may be several eV too narrow.", "r²SCAN+U can choose the wrong magnetic order, or give one to a crystal that really has none."], "caution": "Some of these results are doubtful; see the notes after them.", "structure": {"cell": {"a": 5.463, "c": 5.656}, "sites": [["Ba", "1a", 0, 0, 0], ["V", "2d", "1/3", "2/3", 0.5], ["F", "6k", 0.3648, 0, 0.2957]], "relaxed_in": "r²SCAN+U (U = 1 eV on V)", "starting_structure": "a calculated one from the Alexandria database"}, "values": {"anisotropy_constant_MJ_per_m3": 0.074, "anisotropy_energy_meV_per_magnetic_atom": 0.034, "easy_axis": "c", "direction_is_clear_of_the_known_error": false, "orbital_moments_μB": {"spins along c": {"V": -0.026}, "spins along [1 −1 0]": {"V": -0.026}}}, "ground_state": {"method": "r²SCAN+U", "program": "dft", "energy_above_hull_meV_per_atom": 27, "magnetic_order": "antiferromagnetic"}, "notes_on_the_results": {"notes": ["In the calculated order, spins are opposed in all of the V–V pairs at 3.15 Å. The real crystal's pattern can be another.", "The easy axis comes out as c. Spins at right angles to it, along [1 −1 0], cost 0.0336 meV per magnetic atom more, so K = 0.074 MJ/m³. K is less than semilocal functionals usually miss by in an insulator, so which direction is easier isn't settled.", "In meV per magnetic atom, the energy along [1 −1 0] less that along c is made of +0.0083 from spin–orbit coupling in second variation and +0.0254 from the dipolar fields between the atoms (without a sample's shape). Half the change in each element's spin–orbit energy is Ba +0.0000, V +0.0080, F +0.0003. That splits what two elements cause together equally between them, and would add up to the first part if second order were exact.", "Orbital moments are means over a site's atoms, projected on orthogonalised (Löwdin) atomic orbitals, in second variation, and positive where parallel to the atom's spin.", "The dipolar part is summed over the spin density of the run without spin–orbit coupling. It leaves out each atom's field on itself, taking an atom to be all the points that lie nearest to it. With touching spheres as the atoms, it would be +0.0277 meV per magnetic atom, in place of +0.0254.", "In its projected form, r²SCAN sees the spin density only along the direction that is being tested, so a tilt of the spins away from that direction has no exchange field.", "The finest k-mesh has 648 points, with a smearing of 0.05 eV. The directions are compared by their free energies at that smearing. The PAW data and the cutoff, of 627 eV, are the defaults of the DFT code."]}, "run_times": {"this_property": ["r²SCAN single point (9 atoms, 81 k-points, spin-polarised): 27 s on 4 vCPUs (Intel Xeon).", "NumPy and SciPy, dipolar sum over the spin density: 12 s on 4 vCPUs (Intel Xeon).", "r²SCAN single point with force-theorem magnetic anisotropy, continued from the converged state (9 atoms, 81 k-points, 648-point k-mesh for the non-self-consistent bands, spin-polarised): 3.3 min on 4 vCPUs (Intel Xeon).", "Together these used 16 vCPU-minutes."]}}